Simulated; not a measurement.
{"material": "amorphous HfO₂", "defect": "Br in place of O", "method": "These results are calculated by density functional theory, in the hybrid HSE06 unless a key names another functional. The film is modelled by 6 periodic cells, with no surface, which were chosen from 12 for a low energy and a wide gap. First the learned potential PET-MAD-S 1.6 quenched them from the melt at about 70 K/ps, with springs to keep hot anions from pairing. r²SCAN then aged each by keeping whichever of over 100 local disturbances lowered it, and r²SCAN+rVV10 relaxed it to zero stress. Plain r²SCAN then relaxed its atoms once more. Each site is a random O atom of a cell. The film only relaxes about the defect, and isn't melted or annealed with it, so an impurity that was there during growth may be bonded otherwise. Our plane-wave PAW DFT code relaxed each charge at fixed volume and spin, first in r²SCAN (500 eV) from distorted starts and from the neighbouring charges' structures, and then in HSE06 (450 eV) from the best of those, at Γ. Spin–orbit coupling and zero-point motion are left out. Charged cells have Kumagai and Oba's correction, and vertical levels that of Gake et al., both in our own code, with the film's dielectric constants from perturbation theory in r²SCAN, at Γ in one to three of its cells.", "known_error": "In our tests, mostly on vacancies, H and main-group guests in oxides and nitrides, a site's thermodynamic level in HSE06 moved by 0.05 eV in VASP at the same structures (root mean square), by 0.2 in a cell four times as large, and by 0.2 with 60% more starts, which moved a mean of six sites by 0.1. Most hardly moved, and a few by 1 eV or more. Those starts moved HSE06's vertical levels by 0.4 eV, and formation energies in both HSE06 and r²SCAN by 0.2, apart from two sites in Si₃N₄. Where we compared them, HSE06's gaps of such cells lay from about 1.5 eV under measured ones (SiO₂ and AlN) to about 1 over (Nb₂O₅), so whether a level near an edge is in a real film's gap isn't settled.", "check_against_measurements": "In HSE06, eleven vertical levels in amorphous oxides were 0.9 eV from measured absorption, photoemission and detrapping energies (root mean square), which misses our bar of 0.6, though an absorption also has the attraction that these leave out. The error in a change was 1.2 eV, against 2.1 for predicting none. HSE06's thermodynamic levels in two silicate glasses failed against redox potentials in melts: under 80% of pairs were in order, and changes were worse than predicting none. A melt compensates each charge and these cells don't, and the errors follow the defect's charge, by about 1 eV for each unit.", "definitions": "A level is the Fermi level at which two relaxed charges are equal in energy, whatever barrier lies between them. A vertical level keeps the atoms of its first charge, and has no attraction between electron and hole. Each method's edges are its own highest filled and lowest empty levels of the same cell with nothing added. They can be tail states, and they and the film's own traps can lie on the miscoordinated atoms that a fast quench leaves. U is the level at which a charge gains an electron less that at which it loses one. It is given only at sites where every carrier is on or beside the defect, so its mean needn't be the difference of the mean levels. A carrier counts as spread if under about half of it lies in a sphere of 15 atoms' volume. So small a cell can't hold a shallow, hydrogen-like state. A state with no unpaired electron is spin-restricted. Each method has its own state of each charge, which is the lowest that it found, except that one with a spread carrier has to be 0.7 eV lower to count, and one with a carrier trapped elsewhere 0.5 eV. Charges that weren't tried can be lower, as the film itself can trap further carriers. A bond is any contact within 0.45 Å of the covalent radii's sum that no third atom bridges at over 80°. Formation energies have the Fermi level at the method's own valence edge, and exchange atoms with solid Br₂ and O₂ molecules. They leave out what the glass itself gained, where undoing the defect shows a gain. An atom's spin or share is that in its Voronoi cell.", "charges_tried": ["+1", "0", "−1"], "site": "6 of 6", "place_angstrom": [9.27, 3.87, 7.57], "bonds_of_the_O_that_was_there_in_r2scan": "Hf at 2.05, Hf at 2.05, Hf at 2.09 Å", "the_host_cells_atoms_by_number_of_bonds_in_r2scan": {"Hf": {"5": 1, "6": 12, "7": 19, "8": 4}, "O": {"2": 3, "3": 42, "4": 25, "5": 2}}, "structure_before_relaxing_made_from_the_r2scan_host": {"lattice_angstrom": [[11.318, 0.218, -0.187], [0.216, 10.967, -0.018], [-0.187, -0.018, 10.689]], "positions_angstrom": {"Hf1": [10.1, 7.27, 6.88], "Hf2": [10.08, 7.34, -0.16], "Hf3": [4.22, 4.71, 1.27], "Hf4": [3.18, 8.56, 7.41], "Hf5": [4.3, 5.72, 5.97], "Hf6": [0.74, 1.91, 9.26], "Hf7": [3.31, 7.65, 10.53], "Hf8": [9.92, 6.94, 3.65], "Hf9": [4.31, 1.42, 3.61], "Hf10": [8.03, 4.73, 6.18], "Hf11": [7.99, 10.23, 10.1], "Hf12": [1.18, 5.61, 9.34], "Hf13": [7.8, 1.91, 4.42], "Hf14": [5.63, 3.45, 8.88], "Hf15": [8.94, 9.8, 5.06], "Hf16": [10.22, 3.78, 3.94], "Hf17": [-0.33, 9.79, 8.67], "Hf18": [8.78, 4.35, 9.51], "Hf19": [6.71, 10.39, 2.45], "Hf20": [6.57, 7.14, 8.35], "Hf21": [2.04, 3.28, 3.38], "Hf22": [1.45, 6.5, 2.17], "Hf23": [1.15, 5.49, 5.66], "Hf24": [7.9, 4.55, 2.11], "Hf25": [3.75, 8.6, 3.21], "Hf26": [6.62, 7.55, 4.53], "Hf27": [10.22, 2.08, 1.03], "Hf28": [1.9, 0.21, 1.03], "Hf29": [3.78, 1.9, 6.77], "Hf30": [4.54, -0.04, 9.56], "Hf31": [0.54, 1.5, 5.99], "Hf32": [6.94, 7.34, 1.05], "Hf33": [6.18, 10.42, 6.59], "Hf34": [1.08, 9.06, 5.13], "Hf35": [10.05, 9.96, 1.89], "Hf36": [8.76, 1.84, 7.6], "O37": [9.69, 5.17, 2.56], "O38": [3.11, 9.21, 5.15], "O39": [9.78, 5.43, 5.28], "O40": [1.72, 8.12, 3.36], "O41": [7.88, 0.41, 6.14], "O42": [3.01, 9.28, 1.21], "O43": [3.91, 9.16, 9.28], "O44": [-0.02, 0.03, 1.91], "O45": [1.46, 3.71, 9.03], "O46": [4.67, 6.93, 7.61], "O47": [5.22, 1.12, 5.49], "O48": [6.82, 5.11, 8.75], "O49": [8.09, 9.11, 1.48], "O50": [5.84, 8.35, 2.53], "O51": [0.67, 3.43, 5.29], "O52": [7.43, 2.56, 8.99], "O53": [6.85, 9.63, 4.55], "O54": [2.89, 4.73, 4.82], "O55": [10.83, 1.2, 7.48], "O56": [6.56, 8.44, 6.69], "O57": [8.64, 3.49, 0.59], "O58": [6.64, 10.46, 8.54], "O59": [4.18, 3.32, 2.84], "O60": [8.41, 6.46, 7.53], "O61": [6.31, 1.42, 3.07], "O62": [10.65, 7.96, 8.67], "O63": [4.65, 7.15, 4.48], "O64": [10.56, 7.67, 1.81], "O65": [8.84, 0.55, 0.82], "O66": [4.28, 10.51, 7.26], "O67": [7.81, 4.04, 4.18], "O68": [8.43, 6.07, 0.42], "O69": [6.09, 5.48, 1.71], "O70": [6.28, 10.68, 0.41], "O71": [13.85, 1.58, 2.38], "O72": [8.97, 2.56, 2.78], "O73": [8.68, 7.77, 5.19], "O74": [4.69, 10.48, 3.01], "O75": [0.48, 5.53, 3.71], "O76": [0.31, 5.68, 7.47], "O77": [3.1, 5.57, 10.33], "O78": [8.67, 10.98, 3.39], "O79": [-0.68, 5.29, -0.74], "O80": [1.95, 1.55, 7.47], "O81": [4.43, 3.86, 7.11], "O82": [10.03, 2.55, 9.59], "O83": [2.17, 4.61, 1.87], "O84": [4.95, 3.51, 10.67], "O85": [4.87, 1.65, 8.45], "O86": [10.4, 9.15, 3.78], "O87": [9.76, 2.22, 5.3], "O88": [2.78, 1.97, 4.98], "O89": [3.51, 6.84, 1.9], "O90": [2.57, 6.8, 6.28], "O91": [0.65, 10.94, 4.84], "O92": [10.21, 9.42, -0.15], "O93": [1.0, 6.91, 0.3], "O94": [5.38, 7.29, 10.3], "O95": [8.98, 0.03, 8.69], "O96": [7.32, 2.83, 6.29], "O97": [11.37, 7.46, 5.24], "O98": [12.01, 2.19, 11.05], "O99": [2.2, 7.41, 8.86], "O100": [10.13, 9.39, 6.61], "O101": [0.15, 2.76, 2.81], "O102": [7.8, 8.15, 9.74], "O103": [3.03, 0.9, 10.38], "O104": [7.86, 6.76, 3.06], "O105": [1.33, 9.34, 7.2], "O106": [0.72, -0.22, 9.83], "O107": [6.39, 5.84, 5.77], "Br108": [9.27, 3.87, 7.57]}}, "gap_in_hse06_ev": 5.61, "gap_in_r2scan_ev": 4.49, "levels": [{"charges": "+1/0", "above_valence_edge_in_hse06_ev": 4.86, "below_conduction_edge_in_hse06_ev": 0.75, "above_valence_edge_in_r2scan_ev": 4.04, "notes_on_hse06": ["Here the spin changes on the atoms beside the Br, and hardly on the Br itself."]}, {"charges": "0/−1", "above_valence_edge_in_hse06_ev": 4.33, "below_conduction_edge_in_hse06_ev": 1.28, "above_valence_edge_in_r2scan_ev": 3.53, "notes_on_hse06": ["Here a carrier lies mainly on the film's atoms beyond the defect's first neighbours at charge −1, in a trap that the film has anyway or that the defect made."]}, {"charges": "+1/−1", "above_valence_edge_in_hse06_ev": 4.6, "below_conduction_edge_in_hse06_ev": 1.01, "above_valence_edge_in_r2scan_ev": 3.79, "notes_on_hse06": ["Here a carrier lies mainly on the film's atoms beyond the defect's first neighbours at charge −1, in a trap that the film has anyway or that the defect made."]}], "vertical_levels": [{"from_charge": "0", "to_charge": "+1", "above_valence_edge_in_hse06_ev": 3.69, "below_conduction_edge_in_hse06_ev": 1.92}, {"from_charge": "0", "to_charge": "−1", "above_valence_edge_in_hse06_ev": 5.75, "below_conduction_edge_in_hse06_ev": -0.14, "notes_on_hse06": ["Here it lies within the conduction band."]}], "states_in_hse06": [{"charge": "+1", "unpaired_electrons": 0, "lowest_of_the_charges_tried_at_fermi_levels": "below 4.60 eV", "formation_energy_in_r2scan_ev": 2.51, "correction_included_in_hse06_ev": 0.24, "bonds_of_the_added_Br": "Hf at 2.63, Hf at 2.68, Hf at 2.69, Hf at 3.23 Å", "unpaired_electrons_tried_in_either_method": [0], "starts": {"HSE06": 1, "r²SCAN": 7}, "largest_force_ev_per_angstrom": 0.025, "relaxed_positions_of_atoms_that_moved_over_0.15_angstrom": {"Hf18": [8.7, 4.33, 9.7], "Hf36": [8.73, 1.65, 7.69], "O87": [9.8, 2.11, 5.19], "O96": [7.49, 2.86, 6.36], "Br108": [10.08, 3.9, 7.43]}}, {"charge": "0", "unpaired_electrons": 1, "carriers": "on or beside the defect", "formation_energy_in_r2scan_ev": 6.54, "bonds_of_the_added_Br": "Hf at 2.65, Hf at 2.75, Hf at 2.80, Hf at 2.90, Hf at 3.02 Å", "atoms_with_most_spin": [{"atom": "Hf10", "spin": 0.32, "from_the_added_atom_angstrom": 2.8, "bonds": "O at 1.99, O at 2.02, O at 2.11, O at 2.15, O at 2.18, Br at 2.75 Å"}, {"atom": "Hf18", "spin": 0.23, "from_the_added_atom_angstrom": 2.8, "bonds": "O at 1.99, O at 2.09, O at 2.17, O at 2.26, O at 2.31, O at 2.43, O at 2.64, Br at 2.80 Å"}], "other_minima": [{"uncorrected_energy_over_this_in_hse06_ev": -0.17, "unpaired_electrons": 1, "carriers": "some trapped elsewhere in the film"}], "unpaired_electrons_tried_in_either_method": [1], "starts": {"HSE06": 2, "r²SCAN": 12}, "largest_force_ev_per_angstrom": 0.045, "relaxed_positions_of_atoms_that_moved_over_0.15_angstrom": {"Hf18": [8.65, 4.46, 9.48], "Hf36": [8.71, 1.7, 7.73], "O48": [6.68, 5.2, 8.95], "O55": [10.79, 0.97, 7.41], "O60": [8.45, 6.32, 7.61], "O82": [9.92, 2.39, 9.56], "O87": [9.85, 2.06, 5.02], "O96": [7.56, 2.79, 6.3], "Br108": [10.3, 3.77, 7.32]}}, {"charge": "−1", "unpaired_electrons": 0, "carriers": "some trapped elsewhere in the film", "lowest_of_the_charges_tried_at_fermi_levels": "above 4.60 eV", "formation_energy_in_r2scan_ev": 10.08, "correction_included_in_hse06_ev": -0.04, "bonds_of_the_added_Br": "Hf at 2.60, Hf at 2.71, Hf at 2.75, Hf at 3.22 Å", "trapped_pairs": [{"what": "a pair of electrons", "mainly_on": [{"atom": "Hf10", "share": 0.23, "from_the_added_atom_angstrom": 2.7, "bonds": "O at 1.97, O at 2.03, O at 2.13, O at 2.18, O at 2.37, Br at 2.71 Å"}, {"atom": "Hf16", "share": 0.21, "from_the_added_atom_angstrom": 3.3, "bonds": "O at 2.03, O at 2.05, O at 2.09, O at 2.10, O at 2.17, O at 2.34, O at 2.60 Å"}, {"atom": "Hf13", "share": 0.17, "from_the_added_atom_angstrom": 4.1, "bonds": "O at 2.03, O at 2.14, O at 2.15, O at 2.17, O at 2.19, O at 2.41, O at 2.50 Å"}]}], "other_minima": [{"uncorrected_energy_over_this_in_hse06_ev": 0.5, "unpaired_electrons": 0, "carriers": "on or beside the defect"}, {"uncorrected_energy_over_this_in_hse06_ev": 0.54, "unpaired_electrons": 2}, {"uncorrected_energy_over_this_in_hse06_ev": 0.67, "unpaired_electrons": 2}, {"uncorrected_energy_over_this_in_hse06_ev": 0.9, "unpaired_electrons": 2}], "unpaired_electrons_tried_in_either_method": [0, 2], "starts": {"HSE06": 5, "r²SCAN": 16}, "largest_force_ev_per_angstrom": 0.032, "relaxed_positions_of_atoms_that_moved_over_0.15_angstrom": {"Hf10": [7.94, 4.68, 5.87], "Hf13": [7.82, 2.05, 4.5], "Hf18": [8.7, 4.32, 9.75], "Hf24": [7.75, 4.5, 2.32], "Hf36": [8.75, 1.63, 7.66], "O37": [9.59, 5.11, 2.7], "O48": [6.88, 5.14, 8.9], "O55": [10.84, 1.06, 7.6], "O57": [8.52, 3.46, 0.74], "O67": [6.9, 3.96, 4.08], "O82": [10.03, 2.54, 9.77], "O84": [4.88, 3.55, 10.54], "O87": [9.82, 1.81, 5.29], "O88": [2.9, 2.08, 4.97], "O91": [0.93, 10.96, 4.83], "O96": [7.44, 2.86, 6.44], "Br108": [10.03, 3.88, 7.39]}}]}